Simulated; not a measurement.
{"formula": "Cs2Mg3ScF12", "space_group": "R-3m", "property": "orbital make-up of the electronic states", "method": {"name": "r²SCAN, with Löwdin's projections of the states", "program": "our DFT code", "known_error": "In our tests on 61 crystals, our DFT code and VASP agreed within 0.05 eV on a centre and 1 point on a share nine times in ten, but another choice of orbitals often changes a share by 10 to 60% of itself, and typically moves a centre by 0.1 eV, or by 0.3 for an early metal's d and 0.7 for a metal's p."}, "notes": ["Our DFT code projects the states on free atoms' orbitals, made orthogonal by Löwdin's method, and our own script averages over energy, so counts and shares are approximate.", "A shell's centre is the mean energy of the middle 80% of its filled states, over all its element's atoms, and its marks are the means around their 10% and 90% points. Its count includes its share of the bonds, so a formally empty shell has one too.", "What a shell has below the lowest energy that is counted, as in the 2s bands of N, O and F, is left out, so its count can be short.", "Energies are from the Fermi level, and states are counted down to −12 eV, or −17 for Cs 5p. A shell may have gaps between its marks, so its centre is a mean and needn't be a level. Weight in a distant band can pull a mark far out, and the centre too.", "Densities of states are of both spins, and are converged to about 5%, except beside narrow peaks and in dips. Those at the Fermi level are averaged over about 0.1 eV, so beside a steep edge they take in its tail.", "The empty d shell of Cs isn't projected on, though those of Ca, Sr and Ba are. So the other atoms' figures take in part of that weight, and can read up to about a fifth higher than they would beside one of those three.", "The rest of the states lies in shells that aren't named, such as most elements' outer s, or in no orbital, as between the atoms. Most metals' empty p shells aren't projected on, so their neighbours' counts and shares take in part of that weight.", "The d shell of Sc is wide enough to take in part of the neighbours' states, so its weight in the filled states and at the Fermi level can be too high.", "These states are calculated without spin–orbit coupling, which would split Cs 5p.", "The remaining notes are on the crystal's structure and ground state.", "r²SCAN can give a metal moments that are too large, or that the real one lacks, and can choose the wrong order."], "caution": "The crystal's structure or ground state is in some doubt; see the notes after the results.", "structure": {"cell": {"a": 7.348, "c": 18.318}, "sites": [["Cs", "6c", 0, 0, 0.3774], ["Mg", "9d", 0.5, 0, 0.5], ["Sc", "3a", 0, 0, 0], ["F", "18h", 0.1278, 0.8722, 0.1878], ["F", "18h", 0.1309, 0.8691, 0.9386]], "relaxed_in": "r²SCAN", "starting_structure": "a calculated one from the Alexandria database"}, "values": {"filled_shells": {"Cs 5p": {"electrons_per_atom": 6.0, "centre_eV": -4.44, "lower_mark_eV": -4.6, "upper_mark_eV": -3.9}, "Sc 3d": {"electrons_per_atom": 1.0, "centre_eV": -2.07, "lower_mark_eV": -2.9, "upper_mark_eV": -1.1}, "F 2p": {"electrons_per_atom": 5.7, "centre_eV": -1.29, "lower_mark_eV": -2.6, "upper_mark_eV": -0.4}}, "states_at_the_fermi_level_per_eV_per_atom": 0.47, "mean_states_per_eV_per_atom_in_ranges_from_the_fermi_level": {"−1.5 to 0 eV": 1.54, "−0.3 to 0 eV": 0.51, "0 to 0.3 eV": 0.19, "0 to 1.5 eV": 0.038}, "shares_at_the_fermi_level_percent": {"F 2p": 99, "the rest": 1}, "states_at_the_fermi_level_per_eV_per_atom_of_its_element": {"Sc 3d": 0.008, "F 2p": 0.69}}, "ground_state": {"method": "r²SCAN", "program": "our DFT code", "energy_above_hull_meV_per_atom": 30, "magnetic_order": "ferromagnetic", "kind_of_order_is_decided_in_this_method": false}, "notes_on_the_results": {"notes": ["Within 1.5 eV of the Fermi level the density of states, per eV and atom and averaged over about 0.1 eV, is highest (2.50) at −0.65 eV. It stays above half of that from −1.33 to −0.28 eV. Within 1.5 eV of the Fermi level it is lowest (0.000) at the upper end of that range.", "The remaining notes are on the crystal's structure and ground state.", "The magnetic order is undecided, since a rougher run with opposed spins, which are slight within the atomic spheres, ended near or below parallel spins and wasn't followed up.", "The ground state's Fermi level lies about 0.1 eV below a gap of about 7.5 eV, with 1 hole between them for every 18 atoms. The crystal's carriers and moments are those of holes in its anions' p bands. A functional without exact exchange spreads such holes too far, and so can a hybrid on the same symmetric structure. A real crystal would probably trap them, on single anions or in bonds between two, and not be a magnetic metal."]}, "run_times": {"this_property": ["Our DFT code, r²SCAN single point with density of states (18 atoms, 6×6×6 k-mesh, 11×11×11 k-mesh for the density of states, spin-polarised): 92 s on 16 vCPUs (Intel Xeon)."]}}